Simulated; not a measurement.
{"formula": "VFe3Ga", "space_group": "Cmcm", "property": "magnetic ground state among collinear orders", "method": {"name": "r²SCAN", "program": "dft", "known_error": "On metals of V to Ni other than oxides and halides in our tests, it told rightly whether a magnet has a net moment or is an antiferromagnet in 82 of 96, made strong magnets' net moments 14% too large on average, and gave moments to 13 of 22 that have no magnetic order. Its competing phases and elements may have used any of our builds. Put on one zero, their energies agreed within 0.13 meV per atom in nine of ten, but about one magnetic run in fifty ended in another state."}, "notes": ["The moments are spins alone, and a site's is that within a sphere whose radius is about 0.4 of its atom's shortest bond.", "A label such as Fe1 counts that element's sites, in the structure's order.", "Moments that are too large can reverse the polarisation's sign, as they do in iron.", "r²SCAN puts the magnetic metals Cr, Fe and Co too low in energy beside many of their compounds, so one that has been made can seem unstable, most of all where that element is among its competing phases.", "In our tests r²SCAN made most magnetic metals' net moments too large, a few by over half. A weak moment can be several times too large, and even a large one may not be real."], "caution": "Some of these results are doubtful; see the notes after them.", "values": {"magnetic_order": "ferrimagnetic", "kind_of_order_is_decided_in_this_method": false, "net_moment_μB_per_formula_unit": 5.93, "magnetisation_T": 1.12, "site_moments_μB": {"V": -1.32, "Fe1": 2.62, "Fe2": 2.45, "Fe3": 2.69}, "spin_polarisation_at_fermi_level_percent": -21, "list_of_orders": [{"order": "the ground state's order (spins opposed in none of the Fe1–Fe1 pairs at 2.45 Å, all of the Fe2–V pairs at 2.51 Å, all of the Fe3–V pairs at 2.57 Å and none of the Fe2–Fe3 pairs at 2.86 Å)", "energy_meV_per_magnetic_atom": 0}, {"order": "spins opposed in none of the Fe1–Fe1 pairs at 2.45 Å, all of the Fe2–V pairs at 2.51 Å, half of the Fe3–V pairs at 2.57 Å and half of the Fe2–Fe3 pairs at 2.86 Å (0.3 to 1.4 μB on V)", "energy_meV_per_magnetic_atom": 6.8}, {"order": "spins opposed in none of the Fe1–Fe1 pairs at 2.45 Å, all of the Fe2–V pairs at 2.51 Å, none of the Fe3–V pairs at 2.57 Å and all of the Fe2–Fe3 pairs at 2.86 Å (0.3 μB on V)", "energy_meV_per_magnetic_atom": 15.0}, {"order": "spins opposed in all of the Fe1–Fe1 pairs at 2.45 Å, all of the Fe2–V pairs at 2.51 Å, all of the Fe3–V pairs at 2.57 Å and none of the Fe2–Fe3 pairs at 2.86 Å", "energy_meV_per_magnetic_atom": 130}]}, "structure": {"cell": {"a": 4.217, "b": 13.99, "c": 4.202}, "sites": [["V", "4c", 0, 0.1522, 0.25], ["Fe", "4c", 0, 0.5452, 0.25], ["Fe", "4c", 0, 0.7497, 0.25], ["Fe", "4c", 0, 0.9538, 0.25], ["Ga", "4c", 0, 0.353, 0.25]], "relaxed_in": "r²SCAN", "starting_structure": "a calculated one from the Alexandria database"}, "ground_state": {"method": "r²SCAN", "program": "dft", "energy_above_hull_meV_per_atom": 29}, "notes_on_the_results": {"notes": ["By their coarse meshes of k-points, the list's energies can be several meV off.", "The polarisation is averaged over about 0.1 eV, and is negative since it favours the minority spin.", "The magnetic order is undecided, since the lowest states are too close to rank with confidence. One of them has opposed spins and no net moment, and the values are for another. Spins are parallel out to 2.47 Å, and opposed in all of the Fe2–V pairs at 2.51 Å and in all of the Fe3–V pairs at 2.57 Å.", "This is the lowest state found from 57 collinear starts. The list's distances and energies, per V or Fe atom, are from rougher runs with fewer k-points, on the structure relaxed from parallel spins. Some spins of a parallel start turned over by themselves, so there is no relaxed parallel state to compare with. The list leaves out further states, from +52 up."]}}